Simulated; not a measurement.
{"formula": "ZnNiPtO4", "space_group": "Imma", "property": "effective masses", "method": {"name": "r²SCAN+U without spin–orbit coupling or phonons, as the bare bands' conductivity masses, averaged over each edge's carriers at 300 K", "program": "The DFT code and BoltzTraP2 26.3.1", "known_error": "We have no test on magnets, whose masses depend strongly on the functional and the U."}, "notes": ["A carrier's mass is the harmonic mean over directions.", "The distance to the next band is the least at one k-point, among the states within 0.1 eV of the edge.", "Spin–orbit coupling on its heavy atoms can change the masses markedly.", "The moments are held in their order, which a real crystal may have lost at 300 K. Another order, even of nearly the same energy, can halve or double a heavy mass.", "Values are capped at 50 mₑ. A heavier mass is only rough, and the interpolation's noise can make it far too light.", "These masses can depend strongly on the U, and with the same U two codes differed by a quarter in one of our tests. Real carriers in such a crystal may hop as small polarons, which are left out.", "The remaining notes are on the crystal's structure and ground state.", "In our tests on oxides of divalent Mn or Ni, the gap in r²SCAN with a U was mostly too narrow, by up to 1.8 eV.", "r²SCAN+U can choose the wrong magnetic order, or give one to a crystal that really has none."], "caution": "Some of these results are doubtful; see the notes after them.", "values": {"electron_mass_mₑ": 0.48, "electron_masses_by_direction_mₑ": {"along c": 0.42, "along a": 0.45, "along b": 0.62}, "electron_density_of_states_mass_mₑ": 0.48, "effective_density_of_conduction_states_at_300_K_per_cm3": 8.3e+18, "distance_to_the_next_conduction_band_of_its_spin_eV": 0.94, "hole_mass_mₑ": 2.4, "hole_masses_by_direction_mₑ": {"along a": 0.84, "along c": 19, "along b": "over 50"}, "hole_density_of_states_mass_mₑ": 6.0, "effective_density_of_valence_states_at_300_K_per_cm3": 3.7e+20, "distance_to_the_next_valence_band_of_its_spin_eV": 0.23}, "structure": {"cell": {"a": 5.863, "b": 6.121, "c": 8.557}, "sites": [["Zn", "4e", 0, 0.25, 0.6457], ["Ni", "4c", 0.25, 0.25, 0.25], ["Pt", "4a", 0, 0, 0], ["O", "8h", 0, 0.0196, 0.2359], ["O", "8i", 0.2276, 0.25, 0.0036]], "relaxed_in": "r²SCAN+U (U = 2.4 eV on Ni)", "starting_structure": "a calculated one from the Alexandria database"}, "ground_state": {"method": "r²SCAN+U", "program": "dft", "energy_above_hull_meV_per_atom": 0, "magnetic_order": "antiferromagnetic"}, "notes_on_the_results": {"notes": ["Holes: 0.84 mₑ along a, 18.8 along c and 65 along b, with a harmonic mean of 2.38. Their density-of-states mass, with all bands and valleys, is 6.02 mₑ. At the edge's own wavevector, the next band of its spin lies 0.72 eV lower. Among the states within 0.1 eV of the edge, that vertical distance falls to about 0.23 eV.", "The gap of these bands, 1.02 eV, is well under HSE06's, 2.21, but HSE06 can overstate the gaps of such compounds, so either may be the nearer.", "The magnetic cell is twice as large as the crystal's primitive cell. That folds the bands, so the next band can be the same one, brought from another wavevector."]}, "run_times": {"this_property": ["r²SCAN+U single point with band energies, 7 runs (28 atoms, 144 k-points, spin-polarised): from 29 s (bands at 45 k-points) to 82 s (bands at 320 k-points) on 16 vCPUs (AMD EPYC), summing to 7.0 min.", "BoltzTraP2, band interpolation and Boltzmann transport (28 atoms, 14 bands, 493 irreducible k-points): 17 s on 4 vCPUs (Intel Xeon).", "Together these used 1.9 vCPU-hours."]}}